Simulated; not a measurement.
{"formula": "Ba5Bi2OSe", "space_group": "P4/mmm", "property": "Seebeck coefficient against doping and temperature", "of": {"carriers": "holes"}, "method": {"name": "Boltzmann equation at a constant relaxation time, on HSE06's bands with spin–orbit coupling, as our own script fitted them to its levels and r²SCAN's", "program": "The DFT code and BoltzTraP2 26.3.1", "known_error": "In our tests on 16 doped crystals with gaps under 1 eV in r²SCAN, it missed 66 measured coefficients by 20 μV/K in the median, and nine in ten by under 70. Our checks add no k-points between the lines that a note describes, so a value can occasionally be off by several times what they show, above all where many bands cross near an edge, as in a supercell."}, "notes": ["The undoped values hang on the gap, and the coefficient above all on the assumption that electrons and holes have the same relaxation time. At 300 K they hold only for a perfect crystal, since a real one's defects can outnumber so few carriers.", "Each mass is that of one parabolic band with as many holes and the same conductivity or Seebeck coefficient. Those are of the holes alone, and count the undoped crystal's own among them.", "While one sign of carrier conducts, the coefficient depends on how the relaxation time changes with energy, and not on its length. The second set of values has scattering in proportion to the density of states, which in doped crystals missed measurements by more, nearly always falling short, and sometimes had the wrong sign.", "The highest power factor is sought among the dopings of 10¹⁷ to 10²¹ per cm³ that give the coefficient the carriers' own sign, and leave the Fermi level within 0.5 eV of the gap.", "Doping only moves the Fermi level in the static crystal's bands, which is crude at 10²¹ per cm³. Phonon drag and polarons are left out, and whether the crystal can be so doped or so heated isn't calculated.", "The remaining notes are on the crystal's structure and ground state.", "The ground state's two gaps alone don't show whether spin–orbit coupling has inverted the bands.", "Without spin–orbit coupling, the gap in r²SCAN+rVV10 of a compound of Pb, Bi or Po can be far wider than the real one, as it is in PbTe and Bi₂Te₃.", "With spin–orbit coupling a gap in r²SCAN+rVV10 is usually too narrow, unless the bands are inverted, so it needn't be nearer the real one than the gap without."], "caution": "Some of these results are doubtful; see the notes after them.", "values": {"net_doping_per_cm3": [1e+18, 1e+19, 1e+20, 1e+21], "seebeck_coefficient_microvolt_per_K": {"300 K": [319, 144, 26, null], "600 K": [387, 214, 59, null], "900 K": [184, 250, 95, null]}, "seebeck_coefficient_with_scattering_by_density_of_states_microvolt_per_K": {"300 K": [256, 95, 3, null], "600 K": [337, 166, 16, null], "900 K": [197, 201, 36, null]}, "seebeck_coefficient_by_axis_microvolt_per_K": {"a": {"300 K": [320, 145, 26, null], "600 K": [389, 215, 56, null], "900 K": [196, 249, 90, null]}, "c": {"300 K": [270, 84, null, null], "600 K": [273, 183, 224, null], "900 K": [-160, 294, 287, null]}}, "conductivity_over_relaxation_time_1e18_per_ohm_m_s": {"300 K": [0.17, 1.6, 9.8, null], "600 K": [0.15, 1.4, 9.1, null], "900 K": [0.31, 1.2, 8.2, null]}, "conductivity_over_relaxation_time_by_axis_1e18_per_ohm_m_s": {"a": {"300 K": [0.25, 2.4, 15, null], "600 K": [0.22, 2.0, 14, null], "900 K": [0.45, 1.7, 12, null]}, "c": {"300 K": [0.012, 0.084, null, null], "600 K": [0.0075, 0.055, 0.39, null], "900 K": [0.032, 0.06, 0.68, null]}}, "undoped_seebeck_coefficient_microvolt_per_K": {"300 K": 191, "600 K": 112, "900 K": 81}, "undoped_seebeck_coefficient_with_scattering_by_density_of_states_microvolt_per_K": {"300 K": 231, "600 K": 142, "900 K": 128}, "undoped_seebeck_coefficient_by_axis_microvolt_per_K": {"a": {"300 K": 222, "600 K": 134, "900 K": 98}, "c": {"300 K": -410, "600 K": -352, "900 K": -271}}, "undoped_conductivity_over_relaxation_time_1e18_per_ohm_m_s": {"300 K": 0.00019, "600 K": 0.038, "900 K": 0.27}, "undoped_conductivity_over_relaxation_time_by_axis_1e18_per_ohm_m_s": {"a": {"300 K": 0.00027, "600 K": 0.054, "900 K": 0.39}, "c": {"300 K": 2.8e-05, "600 K": 0.0052, "900 K": 0.037}}, "undoped_carriers_of_each_sign_per_cm3": {"300 K": 660000000000000.0, "600 K": 1.6e+17, "900 K": 1.4e+18}, "fermi_level_below_the_valence_band_top_eV": {"300 K": [-0.03, 0.05, 0.25, null], "600 K": [-0.12, 0.01, 0.24, null], "900 K": [-0.18, -0.05, 0.21, null]}, "conductivity_mass_in_electron_masses": {"300 K": [0.16, 0.18, 0.29, null], "600 K": [0.2, 0.21, 0.31, null], "900 K": [0.24, 0.24, 0.34, null]}, "seebeck_mass_in_electron_masses": {"300 K": [0.26, 0.27, 0.19, null], "600 K": [0.25, 0.25, 0.21, null], "900 K": [0.25, 0.25, 0.24, null]}, "highest_power_factor_over_relaxation_time_1e10_W_per_m_K2_s": {"300 K": 3.3, "600 K": 6.7, "900 K": 9.6}, "doping_at_that_power_factor_per_cm3": {"300 K": 1e+19, "600 K": 2e+19, "900 K": 3e+19}, "seebeck_coefficient_at_that_power_factor_microvolt_per_K": {"300 K": 142, "600 K": 167, "900 K": 166}, "gap_of_these_bands_eV": 0.44}, "structure": {"cell": {"a": 5.183, "c": 12.556}, "sites": [["Ba", "1a", 0, 0, 0], ["Ba", "2e", 0, 0.5, 0.5], ["Ba", "2h", 0.5, 0.5, 0.2504], ["Bi", "2g", 0, 0, 0.2909], ["O", "1d", 0.5, 0.5, 0.5], ["Se", "1c", 0.5, 0.5, 0]], "relaxed_in": "r²SCAN+rVV10", "starting_structure": "a calculated one from the Alexandria database"}, "ground_state": {"method": "r²SCAN+rVV10", "program": "dft", "energy_above_hull_meV_per_atom": 53, "magnetic_order": "none"}, "notes_on_the_results": {"notes": ["The bands are r²SCAN's, corrected by a fit to HSE06's own levels at 54 k-points. Near the edges the fit misses a point that is left out of it by about 22 meV, on average.", "The bands have a gap of 0.44 eV, against a gap of 0.28 eV in r²SCAN with spin–orbit coupling.", "The sums count the calculated bands' states within 1.2 eV of the band edges, with BoltzTraP2's limit on the Fermi function's argument (fd._FD_XMAX) set to 60. For the second set, our script finds the mean squared velocity at each energy in bins of 0.005 meV, on up to eight randomly shifted k-meshes.", "BoltzTraP2 interpolated the bands from 176 k-points that symmetry leaves distinct, and misses further points near the edges by about 2 meV. The crystal's lattice planes lie up to 12.6 Å apart, so each k-point near a band edge was put on a line of 16 across the zone, at right angles to those planes. As a check, the sums were repeated with lines of half as many, and with a Fourier series that is smoother from one line to the next, each time with other random shifts. That changes the given tables of Seebeck coefficients and conductivities by 4% or less, with a coefficient's size taken as at least 86 μV/K and at most 500. The values along an axis are null wherever it conducts under 2% as well as the best, since the fit's errors of a few meV can exceed the bands' own dispersion along it.", "The undoped crystal's own electrons and holes change the coefficient by 10 μV/K or more up to 10¹⁸ per cm³ at 600 K and up to 10¹⁹ at 900 K, and the second set's often at heavier doping and lower temperature too. Those values hang on the gap, and on giving electrons and holes the same relaxation time.", "A Seebeck coefficient is also null where the Fermi level would lie over 0.5 eV beyond the gap, which wasn't calculated.", "The values without an axis are for grains of all orientations side by side. It can conduct under 5% as well along c as it does at best, so the coefficient there is of little use, and a few carriers of the other sign can set it."]}, "run_times": {"this_property": ["r²SCAN single point, 2 runs (9 atoms): 12 s (32 k-points) and 20 s (100 k-points) on 4 vCPUs (Intel Xeon).", "r²SCAN single point with band energies, 2 runs (9 atoms, 72 k-points): 21 s (bands at 3 k-points) and 39 s (bands at 63 k-points) on 4 vCPUs (Intel Xeon).", "r²SCAN+SOC single point with band energies, 5 runs (9 atoms, 64 k-points): from 6 s (bands at 9 k-points) to 39 s (bands at 39 k-points) on 16 vCPUs, summing to 89 s.", "Gaussian-process model of a hybrid's correction to the bands, 5 runs: 1 s each on 4 vCPUs (AMD EPYC), summing to 5 s.", "HSE06+SOC single point with band energies, 4 runs (9 atoms, 16 k-points, light settings): from 1.9 min (bands at 6 k-points) to 3.2 min (bands at 12 k-points) on 16 vCPUs (Intel Xeon), summing to 10 min.", "r²SCAN+SOC single point with band energies (9 atoms, 64 k-points, bands at 130 k-points): 57 s on 16 vCPUs (Intel Xeon).", "BoltzTraP2, band interpolation and Boltzmann transport, 3 runs (9 atoms, 11 bands): from 11 s (176 irreducible k-points) to 12 s (107 irreducible k-points) on 4 vCPUs (Intel Xeon), summing to 34 s.", "Together these used 3.5 vCPU-hours."]}}